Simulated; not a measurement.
{"formula": "Cu6TaNbS8", "space_group": "P-4m2", "property": "surface energy and band edges", "of": {"face": "(0 0 1)", "terminations": ["half a plane of Cu, with 4 S at 1.41 Å beneath it as cut", "half a plane of Cu, with 4 S at 1.41 Å beneath it as cut"]}, "method": {"name": "r²SCAN on a slab, with HSE06 for the band edges that are marked so", "program": "dft", "known_error": "In our tests on ten faces, ionisation energies were on average 0.4 eV off in HSE06 and 0.8 in r²SCAN, and up to 1.1 and 1.7 too low (MgO), and seven faces' affinities 0.3 and 0.4 eV off on average, and up to 0.9 and 1.2; the surface energy is untested."}, "notes": ["The band edges are the crystal's own, and leave out the face's states in the gap, which either side may hold.", "The cut leaves half of one plane on each side, and a face that ends in a whole plane can have very different values.", "The cut breaks 6.6 Cu–S (2.35 to 2.36 Å) bonds per nm², besides 1.7 Cu–Nb (2.74 Å) and 1.7 Cu–Ta (2.74 Å) contacts, for the two new faces together.", "The slab's two sides end in the same planes, but their atoms may lie differently, so its energy and stress are their means, and any pair of numbers has one for each.", "The slab is bare and stoichiometric. A learned potential (PET-OMat) chose its cut and starting positions, from which r²SCAN relaxed it, with its middle held. A reconstruction may have been missed.", "The values leave out spin–orbit coupling.", "The remaining notes are on the crystal's structure and ground state.", "r²SCAN puts Cu's and Ag's filled d levels too high, so such a compound's gap is typically 0.6 to 1.1 eV too narrow, and can close."], "values": {"mean_surface_energy_J_per_m2": 0.5, "ionisation_energy_eV": [4.74, 4.77], "electron_affinity_eV": [2.87, 2.9], "ionisation_energy_hse06_eV": [5.25, 5.29], "electron_affinity_hse06_eV": [2.57, 2.6], "empty_surface_states_below_conduction_bottom_eV": 0.27, "mean_tensile_surface_stress_averaged_over_directions_N_per_m": -0.1, "outer_atoms_move_out_from_slab_middle_A": [{"Cu": -0.27}, {"Cu": -0.27}]}, "structure": {"cell": {"a": 7.763, "c": 5.489}, "sites": [["Cu", "1a", 0, 0, 0], ["Cu", "1b", 0.5, 0.5, 0], ["Cu", "4i", 0.2495, 0.2495, 0.5], ["Ta", "1c", 0.5, 0.5, 0.5], ["Nb", "1d", 0, 0, 0.5], ["S", "4j", 0.243, 0, 0.2569], ["S", "4k", 0.2574, 0.5, 0.2575]], "relaxed_in": "r²SCAN", "starting_structure": "a calculated one from the Materials Project", "slab": {"atoms": 48, "thickness_A": 16.5, "surface_cell": {"a": 7.76, "b": 7.76, "gamma": 90.0}}}, "ground_state": {"method": "r²SCAN", "program": "dft", "energy_above_hull_meV_per_atom": 0, "magnetic_order": "none"}, "run_times": {"this_property": ["The learned potential PET-OMat, first guess at the structure, which DFT may not use (16 atoms): 12 s on 4 vCPUs (AMD EPYC).", "The learned potential PET-OMat, screening and relaxations of candidate slabs, 3 runs (at most 128 atoms): from 65 s (1 face) to 7.0 min (12 faces) on 16 vCPUs (AMD EPYC), summing to 9.7 min.", "r²SCAN relaxation in a fixed cell, 6 runs (cell with vacuum): from 24 s (32 atoms, 9 k-points, 4 steps) to 74 s (96 atoms, 4 k-points, 5 steps) on 16 vCPUs (AMD EPYC), summing to 4.1 min.", "r²SCAN single point, 8 runs (cell with vacuum): from 18 s (48 atoms, 9 k-points) to 42 s (96 atoms, 4 k-points) on 16 vCPUs (AMD EPYC), summing to 3.6 min.", "r²SCAN single point, 6 runs: from 14 s (16 atoms, 45 k-points) to 38 s (32 atoms, 6 k-points, cell with vacuum) on 4 vCPUs (AMD EPYC), summing to 3.0 min.", "r²SCAN single point with band energies, 3 runs (cell with vacuum): from 50 s (48 atoms, 9 k-points, bands at 16 k-points) to 2.9 min (96 atoms, 4 k-points, bands at 12 k-points) on 16 vCPUs (AMD EPYC), summing to 5.1 min.", "r²SCAN single point with band energies, 2 runs (16 atoms, bands at 1 k-point): 14 s (36 k-points) and 15 s (45 k-points) on 4 vCPUs (AMD EPYC).", "HSE06 single point with band energies (16 atoms, 45 k-points, bands at 4 k-points): 34 s on 16 vCPUs (AMD EPYC).", "HSE06 single point, 3 runs (cell with vacuum): from 45 s (32 atoms, 4 k-points) to 3.6 min (64 atoms, 4 k-points) on 16 vCPUs (AMD EPYC), summing to 5.5 min.", "Together these used 7.9 vCPU-hours.", "These runs were for 3 cuts of its faces together."]}}